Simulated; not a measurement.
{"formula": "Ti4Mn2N", "space_group": "Fd-3m", "property": "vacancy", "of": {"defect": "Ti vacancy", "site": ["Ti", "16c", 0, 0, 0], "ends_as": "Mn on Ti's site beside a vacancy of Mn", "charge": 0}, "method": {"name": "r²SCAN supercell, relaxed in a fixed cell", "program": "dft", "known_error": "In 25 pure metals the vacancy's energy was 0.3 eV from the measured one on average and up to 1.1 eV off; no alloy or metallic compound was checked, and of magnetic compounds only two oxides, whose O vacancies were 0.3 and 0.9 eV too high."}, "notes": ["It is in a ferrimagnetic supercell of 56 atoms that repeats every 8.1 Å.", "In the compound the chemical potential of Ti is at most its element's, and wherever it is lower, the vacancy costs less by as much.", "An element's sites are numbered in the order in which the structure lists them.", "The remaining notes are on the crystal's structure and ground state.", "r²SCAN can give a metal moments that are too large, or that the real one lacks, and can choose the wrong order."], "structure": {"origin_choice": 2, "cell": {"a": 11.491}, "sites": [["Ti", "16c", 0, 0, 0], ["Ti", "48f", 0.4415, 0.125, 0.125], ["Mn", "32e", 0.2093, 0.2093, 0.2093], ["N", "16d", 0.5, 0.5, 0.5]], "relaxed_in": "r²SCAN", "starting_structure": "a guess, made by putting other elements into a known structure and scaling its cell"}, "values": {"formation_energy_with_its_atom_put_in_its_element_eV": 1.63, "the_same_with_no_atom_moved_eV": 2.57, "element_as": "ω-Ti (space group P6/mmm, lower in r²SCAN than its usual form)", "change_of_net_moment_muB": 2.3}, "ground_state": {"method": "r²SCAN", "program": "dft", "energy_above_hull_meV_per_atom": 34, "magnetic_order": "ferrimagnetic"}, "notes_on_the_results": {"notes": ["Of the sites that DFT relaxed, the cheapest is Ti1.", "Relaxing moves the nearest atoms: 6 Mn by between 2.11 Å inwards and 0.07 Å outwards. One Mn atom moves into the empty site and leaves its own, so the defect is an antisite beside a vacancy of Mn. The distances that shorten by 0.4 Å or more, to under 3.6 Å, are 2 Mn–Mn from 4.17 to 2.55 Å, 1 Mn–Mn from 4.99 to 2.73 Å, 1 Ti–Ti from 4.06 to 3.36 Å, 2 Mn–Ti from 4.62 to 3.18 Å and 1 Mn–Ti from 4.81 to 3.28 Å.", "A learned potential (PET-OMat) gave DFT its first guess. It also pushed the atoms around this vacancy to look for other minima, and the lowest that it reached in that way led DFT to the form that counts. Such a search can miss a still lower one. Also relaxed: Ti1 from its first guess, 0.29 eV higher (its largest move is Mn's 0.32 Å and its shortest new contact is Mn–Mn at 3.54 Å). That comparison is only on the relaxation's coarser k-points. A further site was relaxed only with that potential, which puts Ti2 higher, though it can misrank them."]}, "run_times": {"this_property": ["The learned potential PET-OMat, relaxations of a supercell with a vacancy (55 atoms, 2 defect positions): 40 s on 16 vCPUs (AMD EPYC).", "r²SCAN relaxation in a fixed cell, 4 runs (25 k-points, spin-polarised): from 34 s (55 atoms, 6 steps) to 11 min (55 atoms, 7 steps) on 16 vCPUs, summing to 20 min.", "r²SCAN single point, 3 runs (spin-polarised): from 2.2 min (55 atoms, 25 k-points) to 8.8 min (28 atoms, 392 k-points) on 16 vCPUs, summing to 17 min.", "r²SCAN single point (28 atoms, 50 k-points, spin-polarised): 46 s on 4 vCPUs (Intel Xeon).", "Together these used 10 vCPU-hours.", "Its runs, timed or not, include those on the perfect crystal, but not any shared ones behind its element's energy."]}}